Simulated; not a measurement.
{"formula": "(SCl3)(AsF6)", "space_group": "P2_12_12_1", "property": "refractive index and optical absorption", "method": {"name": "r²SCAN+rVV10 by independent particles, moved to HSE06's gap, without excitons, local fields, phonons or spin–orbit coupling", "program": "dft", "known_error": "In our tests on three crystals of molecules or rare-gas atoms the refractive index was 6 to 9% too high, partly because their relaxed cells are denser than the measured ones."}, "notes": ["The onsets rest on HSE06's gap, which is too narrow in such crystals, and leave out excitons, which lower a real edge and so take back much of that error, or reverse it. In our two tests, that gap lay 0.3 and 0.4 eV above the measured edge of absorption.", "Coordinates of k are in the reciprocal axes of the conventional cell.", "The remaining notes are on the crystal's structure and ground state.", "In a crystal of molecules, the gap in r²SCAN+rVV10 was typically 35 to 45% narrower than by G₀W₀ in our tests."], "structure": {"cell": {"a": 7.625, "b": 8.461, "c": 11.954}, "sites": [["As", "4a", 0.2013, 0.0326, 0.3152], ["S", "4a", 0.1535, 0.477, 0.4758], ["Cl", "4a", 0.1332, 0.5077, 0.8798], ["Cl", "4a", 0.1576, 0.6818, 0.5567], ["Cl", "4a", 0.2164, 0.3242, 0.5942], ["F", "4a", 0.0239, 0.9345, 0.3723], ["F", "4a", 0.0989, 0.0396, 0.1856], ["F", "4a", 0.107, 0.2141, 0.3501], ["F", "4a", 0.1188, 0.8686, 0.758], ["F", "4a", 0.1919, 0.9707, 0.9445], ["F", "4a", 0.2011, 0.147, 0.781]], "relaxed_in": "r²SCAN+rVV10", "starting_structure": "a calculated one from the Materials Project"}, "values": {"refractive_index_at_long_wavelengths": 1.67, "electronic_permittivity": 2.77, "refractive_index_at_589_nm": 1.69, "refractive_index_at_589_nm_by_polarisation": {"along a": 1.62, "along b": 1.74, "along c": 1.72}, "birefringence_at_long_wavelengths": 0.11, "birefringence_at_589_nm": 0.122, "abbe_number": 34, "onset_of_direct_absorption_at_1_per_μm_eV": 5.25, "onset_above_band_gap_eV": 0.04, "onset_of_direct_absorption_at_10_per_μm_eV": 5.72, "direct_absorption_at_589_nm_per_μm": 0, "efficiency_of_an_ideal_solar_cell_0.5_μm_thick_by_direct_absorption_percent": 0.0}, "ground_state": {"method": "r²SCAN+rVV10", "program": "dft", "energy_above_hull_meV_per_atom": 0, "magnetic_order": "none"}, "notes_on_the_results": {"notes": ["Every transition is moved up by 1.09 eV, which makes the least direct gap 5.23 eV, as in HSE06. That is also its band gap, to within 0.02 eV.", "The transition across r²SCAN+rVV10's least direct gap, at a point near k = (0.23, 0, 0), is forbidden or nearly so: its Kane energy 2|p|²/m is under 0.01 eV. The first transition at that point whose mean Kane energy is 1 eV or more lies 0.63 eV higher.", "The polarisations' onsets lie close together: their spread, from where one reaches 1 per μm to where all do, is 0.05 eV.", "Up to 12 eV, the mean ε₂, smoothed by 0.1 eV, has 6 peaks, of which the lowest in energy and the most prominent are 6.0 at 6.0 eV, 2.0 at 7.3 eV, 4.1 at 10.9 eV and 4.4 at 11.5 eV."]}, "run_times": {"this_property": ["HSE06 single point with band energies (44 atoms, 8 k-points, bands at 6 k-points): 71 s on 32 vCPUs (Intel Xeon).", "r²SCAN+rVV10 single point with independent-particle optics (44 atoms, 24 k-points, 12-point k-mesh for the optics, 321 bands, k·p interpolation between the k-points): 87 s on 16 vCPUs (Intel Xeon).", "r²SCAN+rVV10 single point with independent-particle optics (44 atoms, 24 k-points, 1 k-point for the optics, 83 empty bands): 54 s on 16 vCPUs (Intel Xeon).", "Together these used 75 vCPU-minutes."]}}